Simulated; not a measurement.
{"material": "amorphous Hf₆₂Sr₂₃Lu₁₅ oxide", "family": "amorphous high-κ oxides", "design": {"base": "Hf", "second": "Lu", "second_percent": 15, "third": "Sr", "third_percent": 23, "fourth": null, "fourth_percent": 0, "nitrogen": 0}, "nominal_atomic_percent": {"Hf": 23.01, "Lu": 5.57, "O": 62.89, "Sr": 8.53}, "method": "One cell of this glass, which learned potentials quenched from the melt and DFT then relaxed. One cell's values scatter about the glass's. Springs kept the hot anions from pairing. So fast a quench leaves more disorder than a real glass has, and the composition may really crystallise or unmix. VASP then calculated the cells in r²SCAN+rVV10 at one k-point, without spin. A cell counts as relaxed if no force is over 0.15 eV/Å. A learned potential proposes how the ions follow a strain or a field, and directions in which it slides are pinned. That can leave one cell's modulus a fifth too high. The moduli are Voigt's averages, an upper bound. Neighbours are counted within 1.32 times the cation's usual distance to its three nearest anions, and their means are over the cations. The mean bond length averages each kind of bond's median. The formation energy is from the elements' crystals and molecules, whose runs had their own cutoff and k-meshes, with no correction. The electrons' responses are plain r²SCAN's. The spectrum is of independent electrons on a finer mesh, with the empty bands raised by HSE06's shift. Tauc's line is fitted where α is 30,000 to 200,000 per cm, and no gap is given where it ends well below the cells' lowest transitions. The index is at 633 nm, from ε∞ in a finite field, with that spectrum's dispersion.", "check_against_measurements": {"summary": "Against measurements on dense films and bulk glasses of oxides and oxynitrides, this method's mean error, and its root-mean-square error in a change, were: density 1% low and 5% (45 cases); Young's modulus 18% low and 21% (29 cases); index 1% high and 3% (34 cases); dielectric constant κ 3% low and 37% (76 cases); Tauc gap 13% low and 23% (31 cases, and 1 with no value). Over amorphous materials of all sorts, they were 1% high and 2% for 50 bond lengths, and 1% high and 13% for 53 coordination numbers. No formation energy or thermal conductivity was compared.", "properties": {"density": {"bar": "met", "least_change_taken_as_resolved": "12%"}, "Young's modulus": {"bar": "missed, with an error in a change of 21% (23% among films), against a bar of 11% and 64% for predicting no change", "least_change_taken_as_resolved": "26%"}, "refractive index": {"bar": "missed, with an error in a change of 4.1% among films, against a bar of 3.5% and 19% for predicting no change", "least_change_taken_as_resolved": "7%"}, "dielectric constant κ": {"bar": "missed, with an error in a change of 37% (45% among films), against a bar of 15% and 90% for predicting no change", "least_change_taken_as_resolved": "57%"}, "Tauc gap": {"bar": "missed, with an error in a change of 23%, against a bar of 9% and 39% for predicting no change", "least_change_taken_as_resolved": "26%"}, "mean bond length": {"bar": "missed, with an error in a change of 2.7% among films, against a bar of 2% and 22% for predicting no change", "least_change_taken_as_resolved": "4%"}, "mean coordination number": {"bar": "missed, with an error in a change of 13% (15% among films), against a bar of 10% and 69% for predicting no change", "least_change_taken_as_resolved": "17%"}}}, "atoms_in_the_cell": {"Hf": 23, "Lu": 6, "O": 64, "Sr": 9}, "density_g_per_cm3": 8.111, "youngs_modulus_gpa": 124.686, "mean_coordination": 6.263, "mean_bond_length_angstrom": 2.251, "formation_energy_ev_per_atom": -3.669, "static_dielectric_constant": 15.042, "refractive_index": 1.982, "tauc_gap_ev": 5.562, "bulk_modulus_gpa": 106.005, "shear_modulus_gpa": 47.811, "electronic_dielectric_constant": 3.82, "hse06_gap_between_levels_at_gamma_ev": 5.324, "failures": [], "structure_from_the_learned_potential": {"cubic_cell_side_angstrom": 11.308, "positions_angstrom": {"Hf": [[1.056, 5.295, 6.289], [10.367, 2.99, 0.339], [3.099, 8.053, 10.825], [1.292, 7.853, 3.932], [4.623, 4.858, 10.197], [6.775, 4.069, 1.897], [2.995, 7.83, 7.087], [6.554, 3.24, 7.316], [7.999, 5.377, 5.164], [8.736, 2.154, 4.519], [2.955, 10.882, 9.248], [4.362, 3.238, 4.041], [9.868, 10.249, 3.832], [7.951, 7.552, 1.938], [4.76, 6.877, 2.15], [5.578, 10.06, 11.206], [11.006, 8.064, 0.988], [10.367, 0.059, 9.477], [6.256, 0.508, 3.462], [3.052, 10.899, 3.821], [10.492, 5.112, 3.513], [6.461, 8.879, 4.98], [6.452, 7.031, 7.581]], "Lu": [[3.194, 3.318, 7.699], [1.115, 5.646, 9.618], [0.91, 10.963, 0.927], [8.237, 0.055, 7.008], [0.768, 2.028, 3.072], [8.5, 8.856, 10.058]], "O": [[10.391, 9.821, 11.06], [10.867, 8.866, 4.741], [8.386, 3.586, 0.747], [9.516, 1.311, 10.817], [6.285, 7.715, 3.215], [2.883, 5.496, 6.954], [3.832, 6.139, 0.365], [10.768, 0.206, 2.559], [4.398, 9.199, 9.721], [10.811, 4.251, 10.241], [7.693, 7.351, 5.774], [3.105, 1.177, 7.94], [0.928, 9.133, 2.209], [8.152, 7.355, 8.614], [4.935, 7.842, 6.454], [1.628, 0.719, 4.565], [7.278, 10.653, 10.181], [5.537, 3.656, 0.201], [2.647, 0.124, 1.996], [5.082, 3.518, 8.74], [2.648, 7.22, 8.992], [2.983, 7.009, 2.982], [4.691, 3.157, 6.05], [5.073, 4.954, 3.062], [1.144, 7.059, 11.235], [7.785, 3.701, 8.816], [9.911, 1.228, 7.951], [5.939, 11.307, 1.486], [9.501, 9.911, 8.35], [1.03, 5.479, 4.269], [4.439, 0.387, 10.438], [2.57, 9.178, 4.642], [6.536, 5.285, 6.647], [5.72, 6.244, 9.282], [2.829, 9.772, 7.555], [6.719, 1.308, 7.863], [6.717, 6.006, 1.197], [0.725, 1.848, 0.803], [11.274, 5.893, 7.903], [8.117, 1.26, 2.869], [5.695, 2.472, 2.689], [9.654, 0.395, 5.295], [10.555, 3.044, 4.26], [0.978, 0.235, 9.34], [11.094, 3.993, 1.949], [8.755, 6.238, 3.331], [9.947, 5.472, 5.576], [7.146, 8.785, 0.53], [2.684, 3.162, 3.005], [7.843, 3.938, 3.67], [8.262, 3.444, 6.11], [9.434, 8.949, 2.233], [5.097, 10.201, 4.299], [2.738, 4.262, 9.776], [4.345, 1.164, 4.227], [4.452, 8.607, 1.003], [7.005, 1.187, 5.268], [9.276, 7.211, 0.246], [6.837, 9.772, 6.727], [1.316, 7.416, 6.054], [11.288, 6.726, 2.465], [2.089, 9.76, 10.844], [1.103, 3.368, 6.912], [7.757, 10.058, 3.952]], "Sr": [[9.996, 3.649, 7.862], [1.938, 5.2, 1.758], [0.816, 0.869, 6.748], [8.09, 5.467, 10.347], [10.05, 7.825, 6.855], [4.922, 0.231, 6.599], [8.515, 11.042, 1.112], [3.904, 1.836, 0.953], [6.914, 1.856, 10.201]]}}, "structure_relaxed_by_dft": {"cubic_cell_side_angstrom": 11.257, "positions_angstrom": {"Hf": [[0.973, 5.265, 6.221], [10.368, 2.966, 0.317], [3.112, 7.995, 10.712], [1.231, 7.754, 3.893], [4.63, 4.819, 10.193], [6.835, 4.062, 1.907], [2.927, 7.866, 6.893], [6.497, 3.231, 7.299], [7.892, 5.366, 5.136], [8.752, 2.122, 4.526], [2.954, 10.847, 9.2], [4.389, 3.241, 4.045], [9.824, 10.221, 3.804], [7.905, 7.559, 1.931], [4.733, 6.829, 2.138], [5.547, 10.03, 11.155], [10.969, 8.031, 0.968], [10.319, 0.044, 9.421], [6.255, 0.487, 3.465], [3.041, 10.767, 3.817], [10.321, 5.048, 3.491], [6.397, 8.814, 4.971], [6.374, 7.058, 7.56]], "Lu": [[3.152, 3.346, 7.686], [1.136, 5.656, 9.493], [0.915, 10.945, 0.868], [8.166, 0.014, 7.006], [0.807, 2.01, 3.083], [8.468, 8.808, 10.013]], "O": [[10.367, 9.768, 10.995], [10.793, 8.807, 4.68], [8.389, 3.557, 0.706], [9.525, 1.281, 10.792], [6.226, 7.73, 3.182], [2.818, 5.485, 6.873], [3.809, 6.089, 0.38], [10.759, 0.228, 2.538], [4.406, 9.186, 9.643], [10.782, 4.26, 10.192], [7.636, 7.314, 5.758], [3.063, 1.201, 7.911], [0.942, 9.068, 2.216], [8.097, 7.301, 8.576], [4.879, 7.79, 6.33], [1.654, 0.661, 4.576], [7.253, 10.63, 10.11], [5.547, 3.627, 0.271], [2.651, 0.07, 1.998], [5.059, 3.479, 8.746], [2.601, 7.277, 8.849], [2.951, 6.914, 2.961], [4.678, 3.104, 6.046], [5.24, 4.961, 3.194], [1.167, 7.027, 11.166], [7.753, 3.674, 8.787], [9.823, 1.235, 7.926], [5.919, 0.048, 1.472], [9.479, 9.838, 8.293], [0.953, 5.455, 4.209], [4.404, 0.412, 10.406], [2.588, 9.015, 4.697], [6.468, 5.284, 6.663], [5.638, 6.254, 9.261], [2.844, 9.782, 7.469], [6.651, 1.296, 7.837], [6.704, 5.985, 1.178], [0.837, 1.887, 0.787], [11.143, 5.871, 7.843], [8.141, 1.214, 2.883], [5.8, 2.501, 2.775], [9.638, 0.361, 5.31], [10.599, 2.978, 4.378], [0.978, 0.245, 9.355], [10.988, 3.895, 1.992], [8.656, 6.314, 3.363], [9.844, 5.428, 5.554], [7.108, 8.789, 0.529], [2.723, 3.204, 2.988], [8.171, 3.96, 3.547], [8.136, 3.434, 6.028], [9.396, 8.951, 2.196], [5.053, 10.159, 4.312], [2.741, 4.265, 9.746], [4.314, 1.155, 4.13], [4.448, 8.552, 0.978], [6.997, 1.151, 5.262], [9.227, 7.197, 0.242], [6.768, 9.642, 6.776], [1.184, 7.361, 6.007], [11.154, 6.656, 2.414], [2.102, 9.693, 10.78], [1.064, 3.362, 6.943], [7.713, 10.003, 3.96]], "Sr": [[9.917, 3.647, 7.805], [1.847, 5.155, 1.7], [0.785, 0.899, 6.716], [8.092, 5.443, 10.288], [9.955, 7.795, 6.804], [4.86, 0.263, 6.56], [8.483, 11.006, 1.094], [3.9, 1.82, 1.017], [6.863, 1.851, 10.169]]}}, "run_times": ["melt and quench on the learned potential PET-MAD-S 1.6 (with VASP's single points, to correct its pressure), 6 runs (97 to 102 atoms): 6,424 to 10,362 s each on 4 vCPUs (AMD EPYC).", "r²SCAN+rVV10 relaxation in VASP, 6 runs (97 to 102 atoms): 1,576 to 8,681 s each on 16 vCPUs (AMD EPYC).", "r²SCAN response to a field in VASP, 4 runs (97 to 102 atoms): 1,661 to 5,207 s each on 16 vCPUs (AMD EPYC, Intel Xeon).", "r²SCAN+rVV10 force constants in VASP, 4 runs (97 to 102 atoms): 1,204 to 2,211 s each on 16 vCPUs (AMD EPYC).", "r²SCAN+rVV10 elastic constants in VASP, 6 runs (97 to 102 atoms): 1,762 to 3,094 s each on 16 vCPUs (AMD EPYC).", "HSE06 levels in VASP, 4 runs (97 to 102 atoms): 475 to 569 s each on 16 vCPUs (AMD EPYC).", "r²SCAN optical spectrum in VASP, 4 runs (97 to 102 atoms): 787 to 1,160 s each on 16 vCPUs (AMD EPYC)."]}